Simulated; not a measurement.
{"formula": "Tl4CdI6", "space_group": "P4/mnc", "property": "the gap's shift by zero-point motion and by warming, and its slope", "method": {"name": "the gap with temperature, starting from the crystal as relaxed in r²SCAN+rVV10", "program": "VASP 6.6.1; our DFT code; the learned potential PET-OMAD; the learned potential PET-MAD", "settings": {"functional": "r2SCAN"}, "run_in": "r²SCAN", "by_quantity": ["band gap: r²SCAN+rVV10's gap plus its shift to 300 K, by r²SCAN's harmonic phonons, and in part a learned potential's expansion of a structure that it relaxed and DFT didn't", "slope of the gap with temperature, zero-point shift of the gap: r²SCAN's harmonic phonons, and in part a learned potential's expansion of a structure that it relaxed and DFT didn't"], "in_general": "Second-order perturbation theory (Allen, Heine and Cardona, non-adiabatic) shifts the ground state's band edges by PBEsol's or r²SCAN's harmonic phonons, corrected for long polar waves. Thermal expansion comes from a learned potential, which relaxes the crystal itself, and its effect from the ground state's method. Anharmonicity, spin–orbit coupling and excitons are omitted. PBE's zero-point shifts mostly lie within 25% of measured ones (Miglio and others, 2020), and slopes are usually too gentle. A run that names no functional takes r²SCAN where the tool allows that for the crystal, and otherwise PBEsol. In our tests on 15 crystals, r²SCAN's zero-point shifts were 40% over measured ones at the median. PBEsol's shifts are ABINIT's or Quantum ESPRESSO 7.5's, with our own pseudopotentials. r²SCAN's are VASP's, from displaced supercells. Our scripts join the sums and work out α, the expansion, supercells' force constants and, outside ABINIT, the longest waves."}, "caution": "Some of these results are doubtful; see the notes after them.", "values": {"zero-point_shift_of_the_gap_with_r²SCAN's_phonons_in_meV": -72, "shift_of_the_gap_at_300_K_from_the_static_crystal's_with_r²SCAN's_phonons_in_meV": -91, "change_of_the_gap_with_temperature_near_300_K_with_r²SCAN's_phonons_in_meV/K": -0.11, "change_of_the_gap_with_temperature_near_300_K_at_a_fixed_lattice_with_r²SCAN's_phonons_in_meV/K": -0.473, "zero-point_shift_of_the_gap_at_a_fixed_lattice_with_r²SCAN's_phonons_in_meV": -83, "shift_of_the_gap_at_300_K_at_a_fixed_lattice_with_r²SCAN's_phonons_in_meV": -201, "band_gap_at_300_K_with_r²SCAN's_phonons_in_eV": 2.23, "Fröhlich_coupling_α_of_the_more_strongly_coupled_carrier_with_r²SCAN's_phonons": 3.2}, "structure": {"cell": {"a": 9.102, "c": 9.706}, "sites": [["Tl", "8g", 0.1457, 0.6457, 0.25], ["Cd", "2a", 0, 0, 0], ["I", "4e", 0, 0, 0.2933], ["I", "8h", 0.1417, 0.3122, 0]], "relaxed_in": "r²SCAN+rVV10", "starting_structure": "a measured one from the Crystallography Open Database"}, "notes_on_the_results": {"notes": ["The gap with temperature, by the non-adiabatic theory of Allen, Heine and Cardona in VASP, with r²SCAN's electrons and harmonic phonons in the ground state's own cell. Between the ground state's band edges this calculation has a gap of 2.36 eV.", "At a fixed lattice, zero-point motion moves the valence edge (at Γ) by +48 meV and the conduction edge (at Γ) by −35, and so the gap by −83. At 300 K these are +155, −46 and −201 meV.", "For comparison, the long-range field of polar phonons alone would bind a hole by 36 meV (α = 3.2, with ⟨√m⟩² = 0.61 electron masses), and an electron by 26 meV (α = 2.3, with ⟨√m⟩² = 0.33 electron masses). That is Fröhlich's αħω, with ε∞ = 6.1, ε₀ = 21.6 and a mean polar phonon of 11 meV. The Born charges and ε∞ are by perturbation theory in our DFT code, with r²SCAN.", "The phonons' mean energy is 7 meV. The atoms' root mean square displacements along one axis at 0 and 300 K are, in pm: Cd 5.2 and 17.1; I 4.7 and 14.5; Tl 5.0 and 19.2.", "The thermal expansion is by the quasi-harmonic approximation to first order, in the learned potential PET-OMAD, on a structure that the potential relaxed and DFT didn't. Put on the ground state's own cell, it changes the volume by +0.46% at 0 K and +4.20% at 300 K, by which temperature it has changed a by +1.66% and c by +0.83%. In r²SCAN+rVV10 that moves the gap by +11 and +110 meV, with a slope of +0.364 meV/K near 300 K. A second learned potential, PET-MAD, gives its own expansion, likewise of a structure that it relaxed, by which the gap in r²SCAN+rVV10 moves by +12 and +128 meV, with a slope of +0.426 meV/K. Such potentials' expansions are typically 10 to 20% off measurement, and they often err on which axis expands more.", "In all, the gap lies −72 meV from the static crystal's at 0 K, and −91 meV at 300 K. Near 300 K it changes by −0.110 meV/K: −0.473 by vibrations and +0.364 by expansion. With r²SCAN+rVV10's static gap of 2.32 eV, that leaves 2.23 eV at 300 K.", "The phonons were calculated in one supercell, of 44 atoms and with one wave vector for its electrons, and interpolated to a mesh of 8×8×8, with a correction for longer polar waves. Halving that mesh moves the shifts at 0 and 300 K by 47 and 8 meV, and the slope by 0.16 meV/K, so they are rough. The sum's broadening, of 20 meV, makes the polar phonons' part of the slope a tenth or two too steep. Tl moves so far that anharmonicity, which is left out, probably matters at 300 K. Spin–orbit coupling is left out, which with I and Tl can change an edge and its shift."], "on_the_method": {"caveats": ["The phonons were calculated in one supercell, of 44 atoms and with one wave vector for its electrons, and interpolated to a mesh of 8×8×8, with a correction for longer polar waves. Halving that mesh moves the shifts at 0 and 300 K by 47 and 8 meV, and the slope by 0.16 meV/K, so they are rough.", "Tl moves so far that anharmonicity, which is left out, probably matters at 300 K.", "A second learned potential, PET-MAD, gives its own expansion, likewise of a structure that it relaxed, by which the gap in r²SCAN+rVV10 moves by +12 and +128 meV, with a slope of +0.426 meV/K. Such potentials' expansions are typically 10 to 20% off measurement, and they often err on which axis expands more."]}}, "run_times": {"this_calculation": ["Our DFT code, r²SCAN single point (22 atoms, 3×3×3 k-mesh): 15 s on 4 vCPUs (AMD EPYC).", "Our DFT code, r²SCAN DFPT permittivity and Born charges with their ground state (22 atoms, 3×3×3 k-mesh, further k-points of its own for the field's response): 59 s on 16 vCPUs (AMD EPYC).", "The learned potential PET-OMAD, relaxation, and quasi-harmonic phonons in supercells (22-atom unit cell): 2.5 min on 4 vCPUs (Intel Xeon).", "Our DFT code, r²SCAN+rVV10 single point, 7 runs (22 atoms, 54 k-points): 8 to 28 s each on 16 vCPUs, summing to 1.7 min.", "Our DFT code, r²SCAN+rVV10 single point with band energies, 7 runs (22 atoms, 3×3×3 k-mesh): from 11 s (bands at 21 k-points) to 46 s (bands at 25 k-points) on 16 vCPUs, summing to 2.2 min.", "The learned potential PET-MAD, relaxation, and quasi-harmonic phonons in supercells (22-atom unit cell): 3.1 min on 4 vCPUs (Intel Xeon)."]}}